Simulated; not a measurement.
{"series": "The ions of ZrClₙ(NH2)2, in the gas", "what_changes": "the number of Cl ligands, n", "about": "These values are gathered from the members' own records, and the series may have further members that aren't given here. A pair of members is compared in the methods that have both. The methods disagree on it if two put it in opposite orders, each by more than any stated margin, and it's otherwise too close to tell if one is within that margin. Signs are counted likewise. A percentage is null where the mean size is within the margin. Agreement between methods doesn't show that they're right.", "quantities": [{"quantity": "the vertical ionisation energy, in eV", "methods_and_checks": ["Single points in PySCF, in a triple-zeta basis with diffuse functions (quadruple zeta for CCSD(T)), on ωB97X-D3(BJ) structures, with a shared spin–orbit shift and, unless the value is vertical, zero-point energy. A member may never have been made. The check that follows covers only the members that are marked as within it. On 24 measured vertical ionisation energies of transition metals' compounds (d⁰ and d¹⁰ halides and oxides, metallocenes and two carbonyls), ωB97M-V is off by a mean of 0.22 eV (2.3%), which passes the limit of 5% that was set beforehand, as do its trends."], "members": [{"member": "Zr(NH2)2", "note": "The methods disagree on the spin of Zr(NH2)2: the triplet is lower in PBE0-D3(BJ) and r²SCAN-D4, by up to 0.05 eV. The relaxed Zr(NH2)2 is taken as the singlet in every method. The lowest state of Zr(NH2)2⁺ at the neutral's structure differs from the neutral's by more than one electron's orbital, so a spectrum's first strong band may be another's. Its own record has more doubts.", "ωB97M-V": 6.07, "PBE0-D3(BJ)": 6.08, "r²SCAN-D4": 6.1, "B2GP-PLYP-D3(BJ)": 6.09, "CCSD(T)": 6.26}, {"member": "ZrCl(NH2)2", "ωB97M-V": 6.52, "PBE0-D3(BJ)": 6.53, "r²SCAN-D4": 6.5, "B2GP-PLYP-D3(BJ)": 6.49, "CCSD(T)": 6.55}, {"member": "ZrCl2(NH2)2", "ωB97M-V": 9.93, "PBE0-D3(BJ)": 9.68, "r²SCAN-D4": 9.45, "B2GP-PLYP-D3(BJ)": 9.86, "CCSD(T)": 9.95}], "agreement": {"margin": 0.05, "all methods": {"on_each_member's_sign": {"agree": 3, "disagree": 0}, "on_each_pair's_order": {"agree": 3, "disagree": 0}}, "PBE0-D3(BJ) against ωB97M-V": {"on_each_member's_sign": {"agree": 3, "disagree": 0}, "on_each_pair's_order": {"agree": 3, "disagree": 0}, "mean_difference": -0.0767, "mean_absolute_difference_as_percent_of_the_mean_size": 1.2, "mean_absolute_difference_in_changes_between_members_as_percent_of_their_mean_size": 6.7}, "r²SCAN-D4 against ωB97M-V": {"on_each_member's_sign": {"agree": 3, "disagree": 0}, "on_each_pair's_order": {"agree": 3, "disagree": 0}, "mean_difference": -0.157, "mean_absolute_difference_as_percent_of_the_mean_size": 2.4, "mean_absolute_difference_in_changes_between_members_as_percent_of_their_mean_size": 13.2}, "B2GP-PLYP-D3(BJ) against ωB97M-V": {"on_each_member's_sign": {"agree": 3, "disagree": 0}, "on_each_pair's_order": {"agree": 3, "disagree": 0}, "mean_difference": -0.0267, "mean_absolute_difference_as_percent_of_the_mean_size": 0.5, "mean_absolute_difference_in_changes_between_members_as_percent_of_their_mean_size": 2.3}, "CCSD(T) against ωB97M-V": {"on_each_member's_sign": {"agree": 3, "disagree": 0}, "on_each_pair's_order": {"agree": 3, "disagree": 0}, "mean_difference": 0.08, "mean_absolute_difference_as_percent_of_the_mean_size": 1.1, "mean_absolute_difference_in_changes_between_members_as_percent_of_their_mean_size": 4.4}}}, {"quantity": "the adiabatic ionisation energy, in eV", "methods_and_checks": ["Single points in PySCF, in a triple-zeta basis with diffuse functions (quadruple zeta for CCSD(T)), on ωB97X-D3(BJ) structures, with a shared spin–orbit shift and, unless the value is vertical, zero-point energy. A member may never have been made. Each ion has the lowest form that any start reached. Other isomers weren't searched for, and may lie lower. The check that follows covers only the members that are marked as within it. On 23 measured adiabatic ionisation energies of transition metals' compounds (small oxides, carbonyls, Cp compounds and three monofluorides), ωB97M-V is off by a mean of 0.22 eV (2.9%), which passes the limit of 5% that was set beforehand, as do its trends."], "members": [{"member": "Zr(NH2)2", "note": "The methods disagree on the spin of Zr(NH2)2: the triplet is lower in PBE0-D3(BJ) and r²SCAN-D4, by up to 0.05 eV. The relaxed Zr(NH2)2 is taken as the singlet in every method. In ωB97M-V, Zr(NH2)2 is a mixture of spins (⟨S²⟩ is 0.58, against 0.00 for a pure singlet), and no energy is corrected for that.", "ωB97M-V": 5.98, "PBE0-D3(BJ)": 5.92, "r²SCAN-D4": 5.92, "B2GP-PLYP-D3(BJ)": 5.92, "CCSD(T)": 6.04}, {"member": "ZrCl(NH2)2", "ωB97M-V": 6.42, "PBE0-D3(BJ)": 6.41, "r²SCAN-D4": 6.41, "B2GP-PLYP-D3(BJ)": 6.41, "CCSD(T)": 6.48}, {"member": "ZrCl2(NH2)2", "ωB97M-V": 9.18, "PBE0-D3(BJ)": 8.91, "r²SCAN-D4": 8.78, "B2GP-PLYP-D3(BJ)": 9.12, "CCSD(T)": 9.19}], "agreement": {"margin": 0.05, "all methods": {"on_each_member's_sign": {"agree": 3, "disagree": 0}, "on_each_pair's_order": {"agree": 3, "disagree": 0}}, "PBE0-D3(BJ) against ωB97M-V": {"on_each_member's_sign": {"agree": 3, "disagree": 0}, "on_each_pair's_order": {"agree": 3, "disagree": 0}, "mean_difference": -0.113, "mean_absolute_difference_as_percent_of_the_mean_size": 1.6, "mean_absolute_difference_in_changes_between_members_as_percent_of_their_mean_size": 8.1}, "r²SCAN-D4 against ωB97M-V": {"on_each_member's_sign": {"agree": 3, "disagree": 0}, "on_each_pair's_order": {"agree": 3, "disagree": 0}, "mean_difference": -0.157, "mean_absolute_difference_as_percent_of_the_mean_size": 2.2, "mean_absolute_difference_in_changes_between_members_as_percent_of_their_mean_size": 12.2}, "B2GP-PLYP-D3(BJ) against ωB97M-V": {"on_each_member's_sign": {"agree": 3, "disagree": 0}, "on_each_pair's_order": {"agree": 3, "disagree": 0}, "mean_difference": -0.0433, "mean_absolute_difference_as_percent_of_the_mean_size": 0.6, "mean_absolute_difference_in_changes_between_members_as_percent_of_their_mean_size": 1.6}, "CCSD(T) against ωB97M-V": {"on_each_member's_sign": {"agree": 3, "disagree": 0}, "on_each_pair's_order": {"agree": 3, "disagree": 0}, "mean_difference": 0.0433, "mean_absolute_difference_as_percent_of_the_mean_size": 0.6, "mean_absolute_difference_in_changes_between_members_as_percent_of_their_mean_size": 1.6}}}, {"quantity": "the adiabatic electron affinity, in eV", "methods_and_checks": ["Single points in PySCF, in a triple-zeta basis with diffuse functions (quadruple zeta for CCSD(T)), on ωB97X-D3(BJ) structures, with a shared spin–orbit shift and, unless the value is vertical, zero-point energy. A member may never have been made. Each ion has the lowest form that any start reached. Other isomers weren't searched for, and may lie lower. The check that follows covers only the members that are marked as within it. On 36 measured adiabatic electron affinities of transition metals' compounds (mostly oxides and carbonyls, with only two halides), ωB97M-V is off by a mean of 0.20 eV (9.8%), which passes the limit of 12% that was set beforehand, as do its trends."], "members": [{"member": "Zr(NH2)2", "note": "The methods disagree on the spin of Zr(NH2)2: the triplet is lower in PBE0-D3(BJ) and r²SCAN-D4, by up to 0.05 eV. The relaxed Zr(NH2)2 is taken as the singlet in every method. In ωB97M-V, Zr(NH2)2 is a mixture of spins (⟨S²⟩ is 0.58, against 0.00 for a pure singlet), and no energy is corrected for that. Its own record has more doubts.", "ωB97M-V": 0.49, "PBE0-D3(BJ)": 0.45, "r²SCAN-D4": 0.4, "B2GP-PLYP-D3(BJ)": 0.51, "CCSD(T)": 0.62}, {"member": "ZrCl(NH2)2", "ωB97M-V": 0.47, "PBE0-D3(BJ)": 0.35, "r²SCAN-D4": 0.3, "B2GP-PLYP-D3(BJ)": 0.53, "CCSD(T)": 0.64}, {"member": "ZrCl2(NH2)2", "ωB97M-V": 0.52, "PBE0-D3(BJ)": 0.46, "r²SCAN-D4": 0.44, "B2GP-PLYP-D3(BJ)": 0.41, "CCSD(T)": 0.48}], "agreement": {"margin": 0.05, "all methods": {"on_each_member's_sign": {"agree": 3, "disagree": 0}, "on_each_pair's_order": {"agree": 0, "disagree": 1, "too_close_to_tell": 2}}, "PBE0-D3(BJ) against ωB97M-V": {"on_each_member's_sign": {"agree": 3, "disagree": 0}, "on_each_pair's_order": {"agree": 0, "disagree": 0, "too_close_to_tell": 3}, "mean_difference": -0.0733, "mean_absolute_difference_as_percent_of_the_mean_size": 14.9, "mean_absolute_difference_in_changes_between_members_as_percent_of_their_mean_size": null}, "r²SCAN-D4 against ωB97M-V": {"on_each_member's_sign": {"agree": 3, "disagree": 0}, "on_each_pair's_order": {"agree": 0, "disagree": 0, "too_close_to_tell": 3}, "mean_difference": -0.113, "mean_absolute_difference_as_percent_of_the_mean_size": 23.0, "mean_absolute_difference_in_changes_between_members_as_percent_of_their_mean_size": null}, "B2GP-PLYP-D3(BJ) against ωB97M-V": {"on_each_member's_sign": {"agree": 3, "disagree": 0}, "on_each_pair's_order": {"agree": 0, "disagree": 0, "too_close_to_tell": 3}, "mean_difference": -0.01, "mean_absolute_difference_as_percent_of_the_mean_size": 12.8, "mean_absolute_difference_in_changes_between_members_as_percent_of_their_mean_size": null}, "CCSD(T) against ωB97M-V": {"on_each_member's_sign": {"agree": 3, "disagree": 0}, "on_each_pair's_order": {"agree": 0, "disagree": 0, "too_close_to_tell": 3}, "mean_difference": 0.0867, "mean_absolute_difference_as_percent_of_the_mean_size": 23.0, "mean_absolute_difference_in_changes_between_members_as_percent_of_their_mean_size": null}}}, {"quantity": "the peak of the total cross section for ionisation by electrons, in Å²", "methods_and_checks": ["The binary-encounter-Bethe (BEB) model, on PySCF's Hartree–Fock orbitals with its threshold moved to DFT's ionisation energy, or on G₀W₀'s levels from ωB97X-D3(BJ). Both have core potentials beyond Ne. On 1 measured peak cross section of a transition metal's compound, BEB on Hartree–Fock's levels is off by 0.30 Å² (2.0%), but that is too few to judge."], "members": [{"member": "Zr(NH2)2", "note": "The methods disagree on the spin of Zr(NH2)2: the triplet is lower in PBE0-D3(BJ) and r²SCAN-D4, by up to 0.05 eV. The relaxed Zr(NH2)2 is taken as the singlet in every method. In ωB97M-V, Zr(NH2)2 is a mixture of spins (⟨S²⟩ is 0.58, against 0.00 for a pure singlet), and no energy is corrected for that.", "BEB on Hartree–Fock's levels": 11.2, "BEB on G₀W₀'s levels": 12.6}, {"member": "ZrCl(NH2)2", "BEB on Hartree–Fock's levels": 13.0, "BEB on G₀W₀'s levels": 14.7}, {"member": "ZrCl2(NH2)2", "BEB on Hartree–Fock's levels": 15.0, "BEB on G₀W₀'s levels": 17.2}], "agreement": {"BEB on G₀W₀'s levels against BEB on Hartree–Fock's levels": {"on_each_member's_sign": {"agree": 3, "disagree": 0}, "on_each_pair's_order": {"agree": 3, "disagree": 0}, "mean_difference": 1.77, "mean_absolute_difference_as_percent_of_the_mean_size": 13.5, "mean_absolute_difference_in_changes_between_members_as_percent_of_their_mean_size": 21.1}}}, {"quantity": "the mean static electronic polarisability, in Å³", "methods_and_checks": ["ωB97M-V without its VV10 term, in PySCF, with all electrons in x2c-TZVPPall and diffuse functions. The polarisability is the electronic part alone, from the dipole in small static fields. The check that follows covers only the members that are marked as within it. On 16 measured polarisabilities (of hydrides, halides, three metallocenes and OsO4), ωB97M-V is off by a mean of 0.31 Å³ (3.6%), which passes the limit of 6% that was set beforehand, as do its trends."], "members": [{"member": "Zr(NH2)2", "note": "The methods disagree on the spin of Zr(NH2)2: the triplet is lower in PBE0-D3(BJ) and r²SCAN-D4, by up to 0.05 eV. The relaxed Zr(NH2)2 is taken as the singlet in every method. In ωB97M-V, Zr(NH2)2 is a mixture of spins (⟨S²⟩ is 0.58, against 0.00 for a pure singlet), and no energy is corrected for that.", "ωB97M-V": 15.6}, {"member": "ZrCl(NH2)2", "ωB97M-V": 12.5}, {"member": "ZrCl2(NH2)2", "ωB97M-V": 13.2}]}]}